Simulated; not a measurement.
{"formula": "Rb2KAlP2", "space_group": "Ibam", "property": "band gap", "method": {"name": "HSE06, without phonons or spin–orbit coupling, but for the values that name the coupling", "program": "dft", "known_error": "In our tests on 150 semiconductors to which it gave 1 to 4 eV, HSE06 missed the measured gap by 0.3 eV on average, and was up to about 1 eV too narrow in ionic ones."}, "structure": {"cell": {"a": 7.476, "b": 14.751, "c": 6.467}, "sites": [["Rb", "8j", 0.2312, 0.3214, 0], ["K", "4a", 0, 0, 0.25], ["Al", "4b", 0.5, 0, 0.25], ["P", "8j", 0.1759, 0.5869, 0]], "relaxed_in": "r²SCAN+rVV10", "starting_structure": "a calculated one, made by putting other elements into a structure from the Materials Project or the Crystallography Open Database and relaxing it with the learned potential PET-OMat"}, "values": {"band_gap_eV": 1.64, "gap_type": "direct", "valence_top_at": "Γ", "conduction_bottom_at": "Γ", "least_direct_gap_eV": 1.64, "band_gap_with_spin_orbit_eV": 1.64}, "ground_state": {"method": "r²SCAN+rVV10", "program": "dft", "energy_above_hull_meV_per_atom": 0, "band_gap_eV": 1.24, "magnetic_order": "none"}, "notes_on_the_results": {"notes": ["Spin–orbit coupling doesn't change the gap in r²SCAN on this structure, and so is taken not to change HSE06's."]}, "run_times": {"this_property": ["HSE06 single point with band energies (12 atoms, 48 k-points, bands at 5 k-points): 20 s on 16 vCPUs (Intel Xeon).", "r²SCAN single point, 2 runs (12 atoms): 15 s (32 k-points) and 18 s (120 k-points) on 4 vCPUs (Intel Xeon).", "r²SCAN single point with band energies (12 atoms, 32 k-points, bands at 60 k-points): 8 s on 16 vCPUs (Intel Xeon).", "r²SCAN single point with band energies (12 atoms, 32 k-points, bands at 9 k-points): 18 s on 4 vCPUs (Intel Xeon).", "r²SCAN+SOC single point with band energies (12 atoms, 32 k-points, with a search for the band edges over many further k-points): 10 s on 16 vCPUs (Intel Xeon).", "Together these used 14 vCPU-minutes.", "Of these, the runs added for a study of the band edges with spin–orbit coupling (methods run: r²SCAN, r²SCAN+SOC) used 8.2 vCPU-minutes.", "A calculation may also rest on runs that weren't added for it."]}}